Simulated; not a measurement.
{"formula": "Cs3Sb2I9", "space_group": "P-3m1", "property": "relaxed structure and ground state", "method": {"name": "r²SCANh", "program": "dft", "in_general": "The crystal is relaxed with density functional theory in a plane-wave PAW code, using r²SCANh, a hybrid of r²SCAN with a tenth of exact exchange, with spin. DFT starts from a learned potential's guess (PET-MAD or PET-OMat) where that lies near the starting structure, and from the starting structure too where the guess goes far. A few collinear magnetic orders are tried wherever a moment survives, and the relaxation keeps the starting symmetry unless such an order lowers it. All this is at 0 K, for perfectly ordered crystals, without zero-point energy, spin–orbit coupling, a Hubbard U or long-range dispersion forces. Here r²SCAN relaxes each crystal first and searches its magnetic orders. r²SCANh then relaxes it again on a coarser k-mesh, and its energy is corrected to the usual mesh by the change that r²SCAN shows between the two. That leaves an error of about 2 meV per atom in an insulator, and up to 20 in a metal. Where both functionals give a crystal no moments and a gap of over 0.15 eV, and r²SCAN shows that the coarser mesh displaces its structure, that is corrected in the same way.", "caveats": ["Spin–orbit coupling, which is left out, may narrow this gap. In our tests on 207 iodides, pooled over methods from PBE and r²SCAN to hybrids and G₀W₀, it took 0.2 eV off the gap in the median, and up to 0.5."]}, "values": {"volume_Å3_per_atom": 47.34, "density_g_per_cm3": 4.47, "formation_energy_eV_per_atom": -1.055, "band_gap_eV": 2.06, "least_direct_gap_eV": 2.07, "magnetic_order": "none"}, "structure": {"cell": {"a": 8.538, "c": 10.5}, "sites": [["Cs", "1a", 0, 0, 0], ["Cs", "2d", "1/3", "2/3", 0.3255], ["Sb", "2d", "1/3", "2/3", 0.812], ["I", "3e", 0.5, 0, 0], ["I", "6i", 0.1692, 0.8308, 0.6638]], "relaxed_in": "r²SCANh", "starting_structure": "a measured one from the Crystallography Open Database", "before_relaxation": {"space_group": "P-3m1", "cell": {"a": 8.435, "c": 10.39}, "sites": [["Cs", "1a", 0, 0, 0], ["Cs", "2d", "1/3", "2/3", 0.3257], ["Sb", "2d", "1/3", "2/3", 0.8096], ["I", "3e", 0.5, 0, 0], ["I", "6i", 0.1677, 0.8323, 0.6608]]}}, "measured": ["Measured at an unlisted temperature: a = 8.435 Å and c = 10.390 Å (Zhurnal Strukturnoi Khimii 40, 705, 1999; COD 1520793). The relaxed volume is 3.5% larger. In the measured cell, the relaxed fractional coordinates put every atom within 0.04 Å of its measured place."], "notes_on_the_results": {"notes": ["Relaxed Cs₃Sb₂I₉: space group P-3m1, 14 atoms in the primitive cell, 47.34 Å³ per atom, 4.47 g/cm³", "Neighbours: Cs1 has 12 I (6 at 4.27 and 6 at 4.33 Å) [CsI₁₂ cuboctahedron]. Cs2 has 12 I (3 at 4.21, 6 at 4.27 and 3 at 4.30 Å) [CsI₁₂ cuboctahedron]. Sb has 6 I (3 at 2.88 and 3 at 3.16 Å) [SbI₆ octahedron, angles 85 to 94°]. I1 has 2 Sb at 3.16 Å (180° apart) and 4 Cs (2 at 4.21 and 2 at 4.27 Å). I2 has 1 Sb at 2.88 Å and 4 Cs (2 at 4.27, 1 at 4.30 and 1 at 4.33 Å).", "Formation energy: −1.055 eV per atom, from bcc Cs (space group Im-3m), rhombohedral Sb (space group R-3m) and solid I₂ (space group Cmce).", "Magnetism: no moments.", "r²SCAN had relaxed the crystal to 47.51 Å³ per atom.", "Band gap (r²SCANh): 2.06 eV, indirect, from a point near k = (0.13, 0, 0) to Γ. At their nearest, the two edges' k-points lie 0.11 Å⁻¹ apart. The least direct gap is 2.07 eV, at Γ. Spin–orbit coupling, which is left out, may narrow this gap. In our tests on 207 iodides, pooled over methods from PBE and r²SCAN to hybrids and G₀W₀, it took 0.2 eV off the gap in the median, and up to 0.5. On this structure r²SCAN's gap is 1.67 eV, and its least direct gap is 1.68 eV. Here k is in the reciprocal axes of the conventional cell."]}, "run_times": {"this_calculation": ["r²SCAN single point, 3 runs (14 atoms): from 12 s (18 k-points, spin-polarised) to 33 s (9 k-points) on 4 vCPUs, summing to 63 s.", "r²SCAN relaxation (14 atoms, 18 k-points, 7 steps): 35 s on 4 vCPUs (Intel Xeon 6975P-C).", "r²SCAN relaxation (14 atoms, 72 k-points, 2 steps): 13 s on 16 vCPUs (Intel Xeon).", "r²SCANh relaxation (14 atoms, 9 k-points, 6 steps): 69 s on 16 vCPUs (Intel Xeon).", "r²SCAN single point with band energies, 2 runs (14 atoms, 18 k-points): 17 s (bands at 23 k-points) and 20 s (bands at 35 k-points) on 16 vCPUs (Intel Xeon).", "r²SCANh single point with band energies (14 atoms, 18 k-points, bands at 1 k-point): 22 s on 32 vCPUs (AMD EPYC).", "Together these used 50 vCPU-minutes."]}}